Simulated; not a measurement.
{"fragment": "COOH", "formula": "CHO2", "covered_by": "CH2CHCHCH2*, 2 in the cell, or 1.8 a nm²", "face": "Mo(110)", "about": "Part of a network of reactions for the thermal atomic layer deposition of Mo on itself. The slab was cut from the crystal at rev-vdW-DF2's lattice (a = 3.149 Å), and is 6.7 Å thick, with its lowest 50% of atoms held. In rev-vdW-DF2's tests of this slab with Cl, CO and an adatom, a finer k-mesh than the energies' moved an energy of adsorption by up to 0.03 eV (1.5%), a wider cell (where the site was the same) by 0.02 eV (0.8%), and more held layers by 0.02 eV (0.9%), where the percentages are of those energies' mean size. ", "method": "Plane-wave PAW DFT in our DFT code. rev-vdW-DF2 made the structures and vibrations, from starts that learned potentials proposed, and r²SCAN+rVV10, optB88-vdW and RPBE are single points on those structures. optB88-vdW is close kin to rev-vdW-DF2, so their agreement shows little. RPBE has no dispersion, so it binds large fragments too weakly, to the slab and to each other. A star marks what is adsorbed. Energies are electronic, with no zero-point energy unless they say so. PET-MAD ran with D3 dispersion. The slab is Mo64, with its lowest 32 atoms held, in a cell of 1.12 nm² by 22.5 Å, with a dipole correction. Its k-mesh is 2×2 shifted for structures and 3×3 for energies, which are extrapolated from a Gaussian smearing of 0.2 eV. Each energy had a search for lower electronic states. rev-vdW-DF2's also tested for a magnet, and the other methods have spin only where it found one. In a bond or a structure the slab's atoms are marked (s) and the layer's (l), and z is from the slab's highest atom under the layer alone. Atoms count as bonded within 1.22 times the sum of their covalent radii plus 0.1 Å, and hollows of different stacking aren't told apart. Wavenumbers are with the slab held still, so by the reduced mass the stretch of a bond to one of its atoms is too low, by up to about half where that atom is much the lighter. The layer is held still too, so the stretch of a heavy atom's bond to one of its light atoms can be several times too low. The layer's copies are spectators, and whatever the equation names is added to them. Every structure has that same count, which stay whole on the slab but are arranged anew, and its energy is taken against the layer alone, as its own search arranged it, which needn't be the lowest way. What is added can squeeze the spectators into the rest of a small cell, which can cost more than on a wide face at this coverage. Only a metal atom that is added, bare or in a complex, may bond to spectators, and not if one of its ligands is their like. Any other bond to one counts as another species, and so as another step. Whether such a layer would form, or last at a process's temperature, isn't tested here.", "the_layer_alone_in_rev-vdW-DF2": {"copies_by_their_bonds": {"C to 2 Mo (×4); H to 1 Mo": 1, "C to 1 Mo; C to 2 Mo (×2); C to 3 Mo; H to 1 Mo (×2)": 1}}, "known_errors": ["Against 9 binding energies of H, O and small molecules on Ru, Rh and Ir, derived from measurements, the mean absolute error was 0.33 eV (29% of the mean size) in rev-vdW-DF2, 0.49 (43%) in r²SCAN+rVV10, 0.33 (29%) in optB88-vdW and 0.29 (25%) in RPBE. In rev-vdW-DF2, all of them were too strong. RPBE's error is mostly that of NH₃ and two alkanes, which it binds too weakly or not at all. In rev-vdW-DF2, 7 differences between them of over 0.2 eV (0.61 on average) were 25% off, and 100% had the right sign. So rev-vdW-DF2 missed our pass mark (0.2 eV and 25%, with differences under 50% off and 85% right in sign). Trends between faces are barely tested. No measured case had a halogen, a precursor or a large ligand, or was on Mo or a compound.", "That check is of clean faces. Among spectators only two values were checked, water's binding among O on Ru and CO's barrier to burning among O on Rh (with 0.44 of a layer, against the measured 0.5), and the mean absolute error was 0.18 eV (20% of the mean size) in rev-vdW-DF2, 0.33 (37%) in r²SCAN+rVV10, 0.18 (21%) in optB88-vdW and 0.27 (30%) in RPBE. These are too few for a pass.", "A lower arrangement may exist. A fragment that is no step's reactant has seldom had such a start.", "Of 161 random states and tops on covered faces, a search twice as long from another seed found one lower by over 0.1 eV for 29 (18%), by 1.12 eV at most, and only a higher one for 25. It found one for 1 of the 2 that had none.", "In 14 random cases with no spin in the narrower cells, VASP's r²SCAN+rVV10 gave the saddles' heights over their two ends within 0.008 eV of this program's on average (1.0% of their mean size), and 0.04 eV at worst."], "search": "The learned potential PET-MAD relaxed 72 starts, and then 32 changes to the lowest. Some were set aside, as it broke up (4 starts); it bonded to a spectator (3 starts). Another learned potential relaxed the lowest again. DFT relaxed 5 of the proposed structures.", "reaction": "2 H2O(g) + CH4(g) → COOH* + 3.5 H2(g)", "its_energy_eV": {"covered": {"rev-vdW-DF2": 0.49, "r²SCAN+rVV10": 0.57, "optB88-vdW": 0.39, "RPBE": 1.55, "range": "1.16 eV, 155% of their mean size (0.18 eV without RPBE)", "signs": "agree"}, "clean": {"rev-vdW-DF2": 0.56, "r²SCAN+rVV10": 0.6, "optB88-vdW": 0.51, "RPBE": 1.54}}, "rise_from_the_clean_face_eV": {"rev-vdW-DF2": -0.06, "r²SCAN+rVV10": -0.03, "optB88-vdW": -0.12, "RPBE": 0.01, "range": "0.13 eV, of values near zero (0.09 eV without RPBE)", "signs": "too near zero to tell"}, "in_rev-vdW-DF2": {"bonded": "O to 2 Mo; C to 3 Mo; O to 1 Mo", "bonded_on_the_clean_face": "O to 3 Mo; C to 3 Mo", "bonds_to_the_slab_Å": {"O1–Mo(s)": [2.19, 2.33], "C2–Mo(s)": [2.1, 2.38, 2.48], "O3–Mo(s)": [2.48]}, "own_bonds_Å": {"O1–C2": 1.35, "C2–O3": 1.42, "O3–H4": 0.99}, "bader_charge_e": -1.1, "bader_charges_e": {"O1": -1.12, "C2": 0.53, "O3": -1.06, "H4": 0.54}, "work_function_eV": {"the_layer_alone": 3.87, "with_it": 3.81}, "wavenumbers_cm-1": "122 166 222 265 321 413 510 600 899 1049 1237 3435", "to_the_nearest_spectators_Å": ["O1–C(l) 3.11", "O1–C(l) 3.33"], "structure_Å": "O1 0.00 0.00 1.69; C2 1.31 0.14 1.40; O3 2.17 -0.59 2.26; H4 1.64 -1.32 2.66; Mo(s) 0.10 -1.18 -0.15; Mo(s) -0.93 1.43 0.11; Mo(s) 2.83 -1.19 -0.05; Mo(s) 1.92 1.45 -0.12; C(l) -1.33 2.81 1.87; C(l) -2.27 -2.43 1.85"}, "run_times": ["a search for a fragment's layers with the learned potential PET-MAD (114 atoms): 840 s on 16 vCPUs (AMD EPYC).", "anneals by molecular dynamics, and relaxations with a learned potential, and not DFT (84 atoms): 120 s on one shared H100.", "relaxations with a learned potential, and not DFT, 2 runs (84 to 88 atoms): 2 s each on one shared H100.", "rev-vdW-DF2 relaxation of a slab in our DFT code, 10 runs (84 to 88 atoms): 75 to 259 s each on 16 vCPUs (AMD EPYC, Intel Xeon).", "rev-vdW-DF2 single point on a slab in our DFT code, with a search for lower electronic states, 5 runs (84 to 88 atoms): 33 to 994 s each on 16 vCPUs (AMD EPYC, Intel Xeon).", "a search for a fragment's poses with the learned potential PET-MAD (68 atoms): 92 s on 16 vCPUs (AMD EPYC).", "a search for a fragment's poses among spectators with the learned potential PET-MAD (88 atoms): 228 s on 16 vCPUs (Intel Xeon).", "r²SCAN+rVV10 single point on a slab in our DFT code, with a search for lower electronic states, 2 runs (84 to 88 atoms): 206 to 313 s each on 16 vCPUs (AMD EPYC, Intel Xeon).", "optB88-vdW single point on a slab in our DFT code, with a search for lower electronic states, 2 runs (84 to 88 atoms): 62 to 70 s each on 16 vCPUs (AMD EPYC).", "RPBE single point on a slab in our DFT code, with a search for lower electronic states, 2 runs (84 to 88 atoms): 43 to 57 s each on 16 vCPUs (AMD EPYC).", "rev-vdW-DF2 force constants of an adsorbate by finite differences in our DFT code (88 atoms): 437 s on 16 vCPUs (AMD EPYC)."]}